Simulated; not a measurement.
{"material": "amorphous SiO₂/largely crystalline HfO₂ with an oxide layer of 50% Cs and 50% Nb", "family": "dipole layers between amorphous silica and largely crystalline hafnia", "design": {"dopant": "Cs", "codopant": "Nb", "share": 50}, "added_cations_1e14_per_cm2": {"Cs": 3.63, "Nb": 3.63}, "method": "Learned potentials made this structure. NEP89 quenched the two films, and PET-MAD relaxed them, and then, with every mass set to 25 u, melted the middle of the stack at 5000 K, held it at 3200 K for 4.5 ps, cooled it to 1400 K in 9 ps and then to 100 K, and relaxed it. r²SCAN at 500 eV (PAW, Γ point, dipole correction) then relaxed it for up to 12 steps, towards 0.12 eV/Å. Atoms tagged 0 stayed where the potentials put them, and those tagged 2 moved as one body. The undoped stacks' and crystalline oxides' values were calculated beforehand in the DFT code, with the same PAW files. A threshold shift is the vacuum step of a blank, which is the same stack with a layer of HfO₂, less this stack's.", "check_against_measurements": "This method missed its check: for six elements, differences between mean shifts were 0.32 V off, where 0.25 was allowed and predicting no change gives 0.44. That supports a large change's direction, and not its size. The other quantities are unchecked. No measured shift was compared for Cs. No measured shift was compared for Nb.", "limits": "There is no silicon channel, gate metal or fixed charge, and the layer was put at the interface by hand. The potentials have no explicit long-range electrostatics. PET-MAD's energies favour large dipoles more than r²SCAN's do, so it probably exaggerates differences between layers. The slab's free faces can set its gap. The melt's height is fixed by an assumed volume for each oxide, which the added thickness mostly repeats.", "note": "This is one small glass. Its step scatters from glass to glass by 0.6 to 1.2 V, depending on the layer, so only the mean of many is a prediction. A state's shares are as the DFT code divides it among the atoms, and another division would give other shares.", "zero_of_the_shifts": "The blank only adds HfO₂ to HfO₂, which should shift nothing, yet its vacuum step lies 0.26 ± 0.05 V from that of the stack with no layer, for an unknown cause. So the zero of these shifts is unsure by about that much, and those from the blank were mostly more negative than the measured ones.", "threshold_shift_of_all_cells_V": {"mean": -1.12, "standard_error": 0.103, "cells": 126, "mean_from_the_stack_with_no_layer": -0.86}, "r2SCAN": {"vacuum_step_hafnia_less_silica_eV": -2.501, "slab_gap_eV": 2.716, "highest_filled_state_shares": {"Si": 0.03, "O": 0.94, "Hf": 0.0, "Nb": 0.0, "Cs": 0.02}, "lowest_empty_state_shares": {"Si": 0.0, "O": 0.32, "Hf": 0.05, "Nb": 0.62, "Cs": 0.01}, "threshold_shift_V": 1.128, "largest_force_left_eV_per_angstrom": 0.08, "dopants": {"Cs": {"effective_coordination_number": 7.56, "oxygen_bond_angstrom": 3.227, "share_of_its_oxygens_on_Si": 0.54, "share_of_its_oxygens_on_Hf": 0.38}, "Nb": {"effective_coordination_number": 4.42, "oxygen_bond_angstrom": 1.905, "share_of_its_oxygens_on_Si": 0.31, "share_of_its_oxygens_on_Hf": 0.5}}, "Si_O_Si_bridges": 46, "oxygens_on_one_Si": 6, "O_O_bonds": 0}, "structure_from_the_learned_potentials": {"cell_angstrom": [10.5, 10.5, 30.0], "elements": "Si Si Si O Si O Si O O O O Si Si Si Si O O Si O Si Si O O Si O Si O O Si O O Si O Si O Si Si O Si Si Si O O O O O O O O Si O O O O Si O O O O O O O O O O O O O O O O O O Hf Hf O O O O O O O O O Hf O O O O O O O O Hf O O O Hf O Hf O O Hf O Hf Hf Hf O O O Hf O O Hf Hf O O Hf O O Hf Hf O O O Hf Hf O O Hf Hf O Hf O O O O Hf Hf O O Hf O O Nb O O Cs Nb O O Nb O O Nb O Cs O O O O Cs Cs O", "tags": "10111100011101110101110110100110100001000111000001010100100100000101011121111211211122212221211122121122112222222211222211212111121121211212122111111111111111111111", "positions_angstrom": [[3.032, 6.449, 11.277], [4.583, 10.281, 6.159], [5.988, 6.085, 11.253], [2.328, 0.444, 12.341], [10.121, 8.605, 12.233], [8.321, 3.575, 10.153], [7.96, 3.932, 8.544], [3.571, 0.845, 5.401], [2.392, 4.998, 7.663], [1.338, 3.817, 13.963], [5.978, 6.759, 9.751], [8.946, 5.84, 11.804], [2.43, 1.911, 5.918], [2.584, 1.68, 11.325], [5.18, 2.928, 10.476], [2.794, 0.969, 9.873], [4.439, 0.126, 7.762], [1.064, 4.133, 12.436], [9.932, 1.533, 7.417], [8.149, 0.374, 13.411], [8.021, 2.1, 10.864], [4.478, 6.233, 12.032], [4.771, 2.489, 8.939], [2.666, 9.273, 12.448], [5.574, 4.448, 10.738], [3.667, 1.329, 8.563], [3.195, 6.201, 9.695], [2.744, 3.464, 5.489], [8.448, 7.494, 6.715], [9.538, 7.125, 12.658], [3.492, 8.874, 13.845], [3.612, 7.319, 6.446], [1.987, 5.407, 11.945], [7.721, 10.218, 5.977], [0.664, 5.128, 5.797], [2.115, 6.365, 8.494], [6.062, 6.389, 8.184], [9.071, 9.722, 12.785], [2.249, 4.91, 6.038], [8.604, 1.15, 8.271], [9.87, 1.815, 5.813], [1.403, 2.799, 11.48], [10.152, 8.579, 10.571], [8.908, 6.319, 10.235], [9.361, 3.34, 5.476], [0.924, 1.578, 5.348], [7.606, 2.42, 8.086], [9.434, 7.773, 7.993], [8.337, 8.736, 5.675], [9.899, 7.37, 9.494], [4.711, 6.505, 7.324], [3.986, 2.52, 11.544], [7.852, 10.403, 7.59], [6.392, 7.71, 11.994], [9.651, 4.77, 6.219], [9.295, 4.494, 7.792], [0.723, 6.503, 9.237], [6.132, 10.405, 5.632], [3.072, 6.178, 5.389], [8.497, 0.739, 14.997], [4.128, 8.732, 5.859], [7.008, 7.414, 7.409], [8.808, 6.131, 5.885], [6.715, 4.896, 8.174], [2.352, 7.602, 7.455], [1.011, 8.974, 12.977], [8.712, 0.802, 5.234], [2.534, 7.966, 11.423], [2.51, 1.845, 7.545], [8.778, 1.007, 9.887], [7.369, 5.486, 12.099], [9.971, 4.612, 12.167], [8.613, 1.715, 24.693], [2.934, 6.916, 20.679], [8.403, 10.454, 20.717], [7.118, 5.251, 20.856], [5.665, 7.51, 14.701], [8.583, 3.466, 22.738], [4.448, 5.151, 21.026], [9.467, 10.342, 19.035], [0.928, 8.701, 24.766], [4.427, 8.683, 21.09], [6.857, 3.561, 19.048], [1.906, 5.098, 20.845], [4.737, 5.203, 23.223], [8.616, 8.708, 24.702], [8.58, 10.455, 22.746], [8.349, 9.004, 16.876], [5.857, 3.457, 22.926], [3.367, 1.708, 24.705], [8.586, 6.966, 22.737], [4.497, 1.749, 21.056], [0.613, 6.96, 22.937], [3.052, 3.41, 20.588], [8.142, 6.56, 16.038], [9.659, 5.332, 20.948], [3.369, 8.699, 24.693], [7.327, 6.957, 24.319], [1.938, 1.697, 20.809], [9.993, 5.212, 23.224], [9.38, 7.315, 19.027], [6.817, 6.905, 19.016], [7.322, 3.461, 24.319], [3.334, 6.937, 22.745], [8.179, 6.981, 20.645], [3.106, 0.004, 20.606], [9.993, 8.706, 23.236], [3.328, 10.46, 22.748], [3.328, 3.448, 22.739], [3.367, 5.194, 24.699], [9.994, 1.709, 23.231], [0.926, 1.71, 24.761], [0.924, 5.209, 24.757], [7.324, 10.459, 24.327], [5.491, 8.544, 19.309], [9.724, 8.731, 21.099], [0.605, 3.459, 22.94], [2.078, 10.455, 24.336], [6.178, 8.704, 24.75], [0.606, 10.456, 22.953], [8.241, 3.507, 20.586], [5.623, 5.204, 19.29], [6.172, 5.208, 24.748], [1.958, 8.785, 20.864], [8.614, 5.216, 24.69], [0.478, 5.065, 19.321], [5.692, 1.832, 19.29], [1.634, 10.499, 19.015], [7.189, 1.6, 20.639], [2.076, 6.951, 24.33], [0.538, 8.799, 19.4], [4.652, 10.496, 19.175], [4.736, 1.708, 23.228], [7.135, 8.886, 20.537], [6.174, 1.714, 24.752], [9.61, 3.449, 19.165], [1.608, 3.396, 18.966], [4.745, 8.703, 23.226], [0.404, 1.723, 19.282], [5.852, 10.458, 22.942], [9.741, 1.652, 21.039], [2.077, 3.455, 24.327], [5.859, 6.953, 22.928], [4.237, 6.926, 19.164], [8.577, 0.354, 16.963], [8.374, 1.726, 12.449], [6.608, 10.323, 13.454], [2.38, 6.54, 15.221], [6.303, 7.171, 16.38], [4.337, 9.587, 11.756], [4.373, 3.392, 19.018], [9.564, 7.246, 17.158], [7.077, 1.002, 17.821], [5.516, 5.643, 17.047], [5.424, 8.848, 13.03], [5.56, 8.611, 17.291], [1.778, 0.706, 15.294], [10.108, 1.427, 17.266], [0.447, 8.456, 17.147], [0.003, 5.62, 17.314], [1.421, 6.944, 19.258], [5.202, 3.856, 13.937], [9.278, 3.776, 15.25], [6.413, 1.939, 10.873]]}, "structure_after_r2SCAN": {"cell_angstrom": [10.5, 10.5, 30.0], "elements": "Si Si Si O Si O Si O O O O Si Si Si Si O O Si O Si Si O O Si O Si O O Si O O Si O Si O Si Si O Si Si Si O O O O O O O O Si O O O O Si O O O O O O O O O O O O O O O O O O Hf Hf O O O O O O O O O Hf O O O O O O O O Hf O O O Hf O Hf O O Hf O Hf Hf Hf O O O Hf O O Hf Hf O O Hf O O Hf Hf O O O Hf Hf O O Hf Hf O Hf O O O O Hf Hf O O Hf O O Nb O O Cs Nb O O Nb O O Nb O Cs O O O O Cs Cs O", "tags": "10111100011101110101110110100110100001000111000001010100100100000101011121111211211122212221211122121122112222222211222211212111121121211212122111111111111111111111", "positions_angstrom": [[2.994, 6.456, 11.265], [4.583, 10.281, 6.159], [5.97, 6.137, 11.245], [2.247, 0.479, 12.267], [10.034, 8.645, 12.178], [8.305, 3.62, 10.146], [7.96, 3.932, 8.544], [3.571, 0.845, 5.401], [2.392, 4.998, 7.663], [1.267, 3.74, 13.892], [5.949, 6.756, 9.733], [8.918, 5.875, 11.76], [2.43, 1.911, 5.918], [2.519, 1.7, 11.251], [5.138, 2.964, 10.477], [2.757, 0.954, 9.835], [4.439, 0.126, 7.762], [1.031, 4.111, 12.372], [9.932, 1.533, 7.417], [8.001, 0.419, 13.205], [7.991, 2.145, 10.808], [4.459, 6.395, 12.022], [4.771, 2.489, 8.939], [2.544, 9.306, 12.341], [5.479, 4.489, 10.804], [3.667, 1.329, 8.563], [3.199, 6.225, 9.692], [2.744, 3.464, 5.489], [8.448, 7.494, 6.715], [9.508, 7.152, 12.631], [3.45, 9.002, 13.691], [3.612, 7.319, 6.446], [2.068, 5.319, 11.953], [7.721, 10.218, 5.977], [0.664, 5.128, 5.797], [2.115, 6.365, 8.494], [6.062, 6.389, 8.184], [8.926, 9.715, 12.705], [2.249, 4.91, 6.038], [8.604, 1.15, 8.271], [9.87, 1.815, 5.813], [1.333, 2.816, 11.369], [10.105, 8.611, 10.532], [8.882, 6.341, 10.2], [9.361, 3.34, 5.476], [0.924, 1.578, 5.348], [7.606, 2.42, 8.086], [9.434, 7.773, 7.993], [8.337, 8.736, 5.675], [9.898, 7.377, 9.477], [4.711, 6.505, 7.324], [3.924, 2.52, 11.509], [7.852, 10.403, 7.59], [6.409, 7.786, 11.853], [9.651, 4.77, 6.219], [9.295, 4.494, 7.792], [0.728, 6.508, 9.257], [6.132, 10.405, 5.632], [3.072, 6.178, 5.389], [8.267, 0.792, 14.788], [4.128, 8.732, 5.859], [7.008, 7.414, 7.409], [8.808, 6.131, 5.885], [6.715, 4.896, 8.174], [2.352, 7.602, 7.455], [0.894, 9.075, 12.94], [8.712, 0.802, 5.234], [2.324, 7.896, 11.465], [2.51, 1.845, 7.545], [8.758, 1.023, 9.883], [7.35, 5.531, 12.086], [9.973, 4.667, 12.101], [8.207, 2.136, 24.182], [2.587, 7.351, 20.17], [7.981, 10.87, 20.225], [6.754, 5.673, 20.319], [5.569, 7.717, 14.408], [8.177, 3.887, 22.228], [4.061, 5.564, 20.526], [9.047, 10.574, 18.576], [0.522, 9.122, 24.256], [4.032, 9.107, 20.581], [6.496, 3.932, 18.551], [1.524, 5.544, 20.35], [4.331, 5.624, 22.712], [8.21, 9.128, 24.192], [8.174, 10.875, 22.236], [7.807, 9.112, 16.619], [5.451, 3.878, 22.416], [2.961, 2.129, 24.194], [8.18, 7.386, 22.226], [4.113, 2.178, 20.557], [0.207, 7.381, 22.426], [2.678, 3.853, 20.075], [7.924, 6.786, 15.621], [9.281, 5.726, 20.508], [2.963, 9.119, 24.182], [6.921, 7.377, 23.808], [1.568, 2.138, 20.32], [9.587, 5.632, 22.713], [9.108, 7.484, 18.546], [6.471, 7.35, 18.496], [6.916, 3.882, 23.808], [2.928, 7.358, 22.234], [7.821, 7.407, 20.12], [2.701, 0.426, 20.098], [9.587, 9.127, 22.725], [2.922, 10.881, 22.237], [2.922, 3.869, 22.228], [2.961, 5.615, 24.188], [9.588, 2.13, 22.72], [0.52, 2.13, 24.25], [0.518, 5.63, 24.246], [6.918, 10.879, 23.816], [5.107, 8.979, 18.788], [9.323, 9.1, 20.6], [0.199, 3.88, 22.43], [1.672, 10.876, 23.825], [5.772, 9.125, 24.24], [0.2, 10.877, 22.442], [7.872, 3.927, 20.078], [5.274, 5.604, 18.772], [5.766, 5.628, 24.237], [1.568, 9.205, 20.389], [8.208, 5.636, 24.179], [0.102, 5.544, 18.854], [5.309, 2.231, 18.825], [1.225, 10.917, 18.55], [6.788, 2.014, 20.189], [1.67, 7.372, 23.819], [0.164, 9.194, 18.916], [4.236, 10.922, 18.671], [4.33, 2.129, 22.718], [6.743, 9.304, 20.038], [5.768, 2.135, 24.241], [9.246, 3.922, 18.663], [1.242, 3.844, 18.476], [4.339, 9.123, 22.715], [0.051, 2.204, 18.784], [5.446, 10.879, 22.431], [9.344, 2.061, 20.502], [1.671, 3.876, 23.817], [5.453, 7.374, 22.417], [3.9, 7.335, 18.674], [8.242, 0.504, 16.694], [8.383, 1.786, 12.369], [6.441, 10.465, 13.14], [2.307, 6.808, 15.148], [6.122, 7.548, 16.102], [4.146, 9.526, 11.461], [4.005, 3.803, 18.506], [9.306, 7.547, 16.637], [6.732, 1.244, 17.459], [5.256, 5.981, 16.667], [5.313, 8.939, 12.745], [5.111, 8.984, 16.801], [1.518, 0.859, 15.088], [9.691, 1.746, 16.928], [-0.015, 8.994, 16.687], [-0.165, 5.998, 16.796], [1.13, 7.39, 18.724], [4.602, 4.015, 13.953], [9.002, 3.952, 14.944], [6.388, 1.996, 10.858]]}, "run_times": ["melt and quench of 2 cells with the learned potential PET-MAD, 64 runs (164 atoms): 2,175 to 7,073 s each on 4 vCPUs (AMD EPYC, Intel Xeon).", "r²SCAN relaxation, 127 runs (164 atoms): 113 to 1,420 s each on 16 vCPUs (AMD EPYC, Intel Xeon).", "HSE06 single point, 4 runs (164 atoms): 481 to 994 s each on 16 vCPUs (AMD EPYC, Intel Xeon)."]}